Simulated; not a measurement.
{"step": "SiF2CH3* → CH3* + SiF2*", "face": "Mo₃Si(110)", "about": "Part of a network of reactions for the thermal atomic layer deposition of Mo3Si on itself. The slab was cut from the crystal at rev-vdW-DF2's lattice (a = 4.891 Å), and is 6.7 Å thick, with its lowest 44% of atoms held and Si outermost. In rev-vdW-DF2 it had the lowest surface energy of 15 endings of 5 low-index faces that aren't polar, each in its smallest cell, at chemical potentials midway between those of the film's equilibria with its two neighbouring solids. In rev-vdW-DF2's tests of this slab with Cl, CO and an adatom, a finer k-mesh than the energies' moved an energy of adsorption by up to 0.008 eV (0.5%), a wider cell (where the site was the same) by 0.005 eV (0.3%), and more held layers by 0.05 eV (3.1%), where the percentages are of those energies' mean size.", "method": "Plane-wave PAW DFT in our DFT code. rev-vdW-DF2 made the structures and vibrations, from starts that learned potentials proposed, and r²SCAN+rVV10, optB88-vdW and RPBE are single points on those structures. optB88-vdW is close kin to rev-vdW-DF2, so their agreement shows little, and RPBE has no dispersion, so it binds large fragments too weakly. A star marks what is adsorbed. Each fragment is alone in its cell on a clean face, where a film that grows is crowded and rough. Energies are electronic, with no zero-point energy unless they say so. The slab is Mo48Si24, with its lowest 32 atoms held, in a cell of 1.35 nm² by 25 Å, with a dipole correction. Its k-mesh is 2×2 shifted for structures and 3×3 shifted for energies, which are extrapolated from a Gaussian smearing of 0.2 eV. Each energy had a search for lower electronic states. rev-vdW-DF2's also tested for a magnet, and the other methods have spin only where it found one. Wavenumbers are with the slab held still, so by the reduced mass the stretch of a bond to one of its atoms is too low, by up to about half where that atom is much the lighter. Reactants and products are each at their lowest found, and apart, from runs that aren't among those timed here. Atoms count as bonded within 1.22 times the sum of their covalent radii plus 0.1 Å, and hollows of different stacking aren't told apart.", "search": "The learned potential PET-MAD began 18 scans and 40 guesses with the bonds half made, and refined the lowest, which it also tried at 24 other places. Another learned potential climbed from 32 copies of the lowest tops. DFT tried 3 of the lowest paths, and a lower one may exist. Moves between sites and conformers are taken to be faster than the step. One calculator jumped between all these structures, which is the likely cause of any warning on its trajectory's energy.", "known_errors": ["Against 15 barriers of small molecules on Ru, Rh, Ir and NiAl, derived from measurements (three are those of functionals that match molecular beams, one of them RPBE), the mean absolute error was 0.41 eV (46% of the mean size) in rev-vdW-DF2, 0.50 (55%) in r²SCAN+rVV10, 0.35 (39%) in optB88-vdW and 0.16 (18%) in RPBE. On average rev-vdW-DF2 put the 7 from the gas 0.56 eV (77%) too low, the 5 splittings on the surface 0.29 eV (31%) too low and the 3 recombinations 0.28 eV (22%) too high. In rev-vdW-DF2, 29 differences between them of over 0.2 eV (0.87 on average) were 58% off, and 86% had the right sign. So rev-vdW-DF2 missed our pass mark (0.2 eV and 25%, with differences under 50% off and 85% right in sign). RPBE met it. Trends between faces are barely tested. No measured case had a halogen, a precursor or a large ligand, or was on Mo or a silicide.", "A random 162 steps were searched again on PET-MAD alone, about three times as hard and from another seed. In rev-vdW-DF2 its top was over 0.1 eV lower (about 14% of a typical barrier) in 24, and that much higher in 11. Only 10 of the lower ones were converged saddles that lead to the products, and those were at most 0.5 eV lower.", "As a test of the program alone, VASP made r²SCAN+rVV10 single points on the same structures for 1099 steps of smaller fragments without spin. Its barriers differed from our DFT code's by a mean 0.004 eV (0.6% of their mean size), and by at most 0.03."], "outcome": "The top is a saddle that was converged on DFT's forces, with a negative curvature along its mode. DFT relaxations from its two sides gave the structures before and after it. Those could stop at 0.05 eV/Å, so either may be a shelf and no true minimum.", "top_above_the_reactants_eV": {"rev-vdW-DF2": 0.7, "r²SCAN+rVV10": 0.71, "optB88-vdW": 0.79, "RPBE": 0.79, "range": "0.09 eV, 12% of their mean size (0.09 eV without RPBE)"}, "reaction_energy_eV": {"rev-vdW-DF2": 0.15, "r²SCAN+rVV10": 0.17, "optB88-vdW": 0.21, "RPBE": 0.15, "range": "0.06 eV, 35% of their mean size (0.06 eV without RPBE)", "signs": "agree"}, "rates": {"about": "By transition-state theory, at kT/h over the highest in free energy of the top and the two sides, with no tunnelling, diffusion or count of equivalent paths. Where two fragments meet, a constant is per site, and is to be multiplied by both coverages. The adsorbate's atoms vibrate harmonically on a rigid slab, with imaginary modes and those under 50 cm⁻¹ raised to that, which understates the entropy of what is loosely bound.", "°C": [200, 300, 400], "forward": {"rev-vdW-DF2_zero_point_change_to_the_top_eV": -0.03, "rev-vdW-DF2_prefactor_over_the_top_at_300_°C_per_s": "1.3e+12", "log10_rate_constant_per_s": {"rev-vdW-DF2": [4.9, 6.2, 7.1], "r²SCAN+rVV10": [4.9, 6.1, 7.0], "optB88-vdW": [3.9, 5.4, 6.4], "RPBE": [3.9, 5.4, 6.4], "range": [1.0, 0.8, 0.7], "range_without_RPBE": [1.0, 0.8, 0.7]}}, "backward": {"rev-vdW-DF2_zero_point_change_to_the_top_eV": 0.0, "rev-vdW-DF2_prefactor_over_the_top_at_300_°C_per_s": "4.3e+11", "log10_rate_constant_per_s": {"rev-vdW-DF2": [5.8, 6.8, 7.5], "r²SCAN+rVV10": [6.0, 7.0, 7.6], "optB88-vdW": [5.5, 6.6, 7.3], "RPBE": [4.8, 6.0, 6.8], "range": [1.2, 1.0, 0.8], "range_without_RPBE": [0.5, 0.4, 0.3]}}}, "in_rev-vdW-DF2": {"apart": {"SiF2CH3*": "Si to 1 Mo", "CH3*": "C to 1 Si", "SiF2*": "Si to 1 Mo and 1 Si"}, "along_the_path": {"before": {"eV_against_the_top_on_the_structures_mesh": -0.66, "parting_C1–Si5_Å": 1.88, "bonded": "Si to 1 Mo"}, "top": {"eV_against_the_top_on_the_structures_mesh": 0.0, "parting_C1–Si5_Å": 2.17, "bonded": "C to 1 Si; Si to 1 Mo and 1 Si"}, "after": {"eV_against_the_top_on_the_structures_mesh": -0.53, "parting_C1–Si5_Å": 3.62, "bonded": "C to 1 Si; Si to 1 Mo and 1 Si"}}, "at_the_top": {"bonds_to_the_slab_Å": {"C1–Si(s)": [2.19], "Si5–Mo(s)": [2.47], "Si5–Si(s)": [2.55]}, "own_bonds_Å": {"C1–H2": 1.1, "C1–H3": 1.11, "C1–H4": 1.1, "C1–Si5": 2.17, "Si5–F6": 1.61, "Si5–F7": 1.62}, "bader_charge_e": -0.43, "bader_charges_e": {"C1": -0.75, "H2": 0.04, "H3": 0.07, "H4": 0.06, "Si5": 1.87, "F6": -0.86, "F7": -0.87}, "work_function_eV": {"clean": 4.7, "with_it": 4.85}, "d_band_centre_of_the_bonded_atoms_when_clean_eV": -0.28, "largest_move_of_a_slab_atom_Å": 0.12, "wavenumbers_cm-1": "173i 38 80 103 152 167 180 255 306 364 392 636 709 788 837 1210 1368 1396 2900 2971 3049", "structure_Å": "C1 0.00 0.00 2.26; H2 -0.95 -0.39 2.64; H3 0.71 0.06 3.10; H4 -0.11 1.06 1.97; Si5 1.38 -1.62 1.82; F6 0.77 -2.51 3.02; F7 2.66 -0.90 2.50; Si(s) -0.11 -0.45 0.12; Mo(s) 1.50 -2.37 -0.53"}}, "run_times": ["a search for a fragment's poses with the learned potential PET-MAD (79 atoms): 571 s on 16 vCPUs (AMD EPYC).", "a search for a step's saddles with the learned potential PET-MAD (79 atoms): 896 s on 16 vCPUs (AMD EPYC).", "rev-vdW-DF2 search for a saddle and its ends in our DFT code, with the learned potential PET-MAD choosing the steps, 2 runs (79 atoms): 702 to 935 s each on 16 vCPUs (AMD EPYC).", "rev-vdW-DF2 relaxation of a slab in our DFT code (72 atoms): 31 s on 16 vCPUs (AMD EPYC).", "rev-vdW-DF2 single point on a slab in our DFT code, with a search for lower electronic states, 3 runs (72 to 79 atoms): 15 to 264 s each on 16 vCPUs (AMD EPYC).", "r²SCAN+rVV10 single point on a slab in our DFT code, with a search for lower electronic states, 2 runs (72 to 79 atoms): 108 to 220 s each on 16 vCPUs (AMD EPYC).", "optB88-vdW single point on a slab in our DFT code, with a search for lower electronic states, 2 runs (72 to 79 atoms): 43 to 115 s each on 16 vCPUs (AMD EPYC).", "RPBE single point on a slab in our DFT code, with a search for lower electronic states, 2 runs (72 to 79 atoms): 35 to 62 s each on 16 vCPUs (AMD EPYC).", "searches for saddles and their ends with a learned potential, and not DFT (79 atoms): 29 s on one shared H100.", "rev-vdW-DF2 force constants of an adsorbate by finite differences in our DFT code, 2 runs (79 atoms): 373 to 459 s each on 16 vCPUs (AMD EPYC, Intel Xeon)."]}